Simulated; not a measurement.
{"formula": "Sr4Cu3Mn2O4S4", "space_group": "Ibam", "property": "band gap", "method": {"name": "HSE06, without phonons or spin–orbit coupling", "program": "dft", "known_error": "In our tests HSE06 left no gap in two magnets that are measured to have one of about 1 eV or more."}, "notes": ["The calculation keeps the crystal's symmetry, so it could miss a gap that needs orbitals or charges to order, or atoms to pair.", "The remaining notes are on the crystal's structure and ground state.", "r²SCAN can give a metal moments that are too large, or that the real one lacks, and can choose the wrong order."], "caution": "The crystal's structure or ground state is in some doubt; see the notes after the results.", "values": {"band_gap_eV": 0.0}, "structure": {"cell": {"a": 5.643, "b": 11.289, "c": 17.221}, "sites": [["Sr", "16k", 0.2435, 0.3763, 0.0999], ["Cu", "4a", 0, 0, 0.25], ["Cu", "8g", 0, 0.2553, 0.25], ["Mn", "8j", 0.2453, 0.1259, 0], ["O", "4c", 0, 0, 0], ["O", "4d", 0.5, 0, 0], ["O", "8j", 0.007, 0.7503, 0], ["S", "16k", 0.2419, 0.1271, 0.1718]], "relaxed_in": "r²SCAN", "starting_structure": "a calculated one from the Materials Project"}, "ground_state": {"method": "r²SCAN", "program": "dft", "energy_above_hull_meV_per_atom": 21, "band_gap_eV": 0.0, "magnetic_order": "antiferromagnetic", "kind_of_order_is_decided_in_this_method": false}, "notes_on_the_results": {"notes": ["The remaining notes are on the crystal's structure and ground state.", "The magnetic order is undecided, since the lowest states are too close to rank with confidence."]}, "run_times": {"this_property": ["HSE06 single point with band energies, 2 runs (68 atoms, 6 k-points, bands at 3 k-points, spin-polarised): 33 to 36 min each on 32 vCPUs (AMD EPYC).", "PBEsol+U single point, 2 runs (68 atoms, 4 k-points, spin-polarised): 74 to 75 s each on 4 vCPUs (AMD EPYC).", "PBEsol+U search for the lowest filling of the orbitals (68 atoms, 4 k-points, spin-polarised, light settings): 4.3 min on 16 vCPUs (AMD EPYC).", "Together these used 38 vCPU-hours."]}}